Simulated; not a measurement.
{"formula": "NpSbTe", "space_group": "P4/nmm", "property": "orbital make-up of the electronic states", "method": {"name": "r²SCAN+rVV10, with Löwdin's projections of the states", "program": "our DFT code", "known_error": "In our tests on 61 crystals, our DFT code and VASP agreed within 0.05 eV on a centre and 1 point on a share nine times in ten, but another choice of orbitals often changes a share by 10 to 60% of itself, and typically moves a centre by 0.1 eV, or by 0.3 for an early metal's d and 0.7 for a metal's p."}, "notes": ["Our DFT code projects the states on free atoms' orbitals, made orthogonal by Löwdin's method, and our own script averages over energy, so counts and shares are approximate.", "A shell's centre is the mean energy of the middle 80% of its filled states, over all its element's atoms, and its marks are the means around their 10% and 90% points. Its count includes its share of the bonds, so a formally empty shell has one too.", "Energies are from the Fermi level, and states are counted down to −12 eV, or −17 for Np 6d, Sb 5s, Sb 5p, Te 5s and Te 5p. A shell may have gaps between its marks, so its centre is a mean and needn't be a level. Weight in a distant band can pull a mark far out, and the centre too.", "In reality the 5f states of Np are much changed by spin–orbit coupling and by correlation, which are left out, so their figures are only a rough guide.", "Densities of states are of both spins, and are converged to about 5%, except beside narrow peaks and in dips. Those at the Fermi level are averaged over about 0.1 eV, so beside a steep edge they take in its tail.", "The rest of the states lies in shells that aren't named, such as most elements' outer s, or in no orbital, as between the atoms. Most metals' empty p shells aren't projected on, so their neighbours' counts and shares take in part of that weight.", "The d shell of Np is wide enough to take in part of the neighbours' states, so its weight in the filled states and at the Fermi level can be too high.", "These states are calculated without spin–orbit coupling, which would split Sb 5p and Te 5p.", "The remaining notes are on the crystal's structure and ground state.", "A partly filled 5f shell has several states in r²SCAN, and a calculation can end in one that is up to 0.1 eV per atom above the lowest, with another gap and another ranking of the magnetic orders. In our tests, r²SCAN's volumes for metals with moments on uranium, plutonium or americium ran from 6% too small to 15% too large.", "The ground state's moments on neptunium are the spins alone, without the orbital moments that spin–orbit coupling brings. The real moments on neptunium, and their order, may be quite different, and in many such metals they vanish.", "DFT can miss strong correlation in the 5f bands of neptunium, so the real states at the Fermi level may be quite different.", "r²SCAN+rVV10 can give a metal moments that are too large, or that the real one lacks, and can choose the wrong order."], "caution": "The crystal's structure or ground state is in some doubt; see the notes after the results.", "values": {"filled_shells": {"Np 6d": {"electrons_per_atom": 2.3, "centre_eV": null, "lower_mark_eV": null, "upper_mark_eV": -0.9}, "Np 5f": {"electrons_per_atom": 4.2, "centre_eV": -0.72, "lower_mark_eV": -1.6, "upper_mark_eV": -0.4}, "Sb 5s": {"electrons_per_atom": 1.6, "centre_eV": -9.16, "lower_mark_eV": -11.3, "upper_mark_eV": -4.5}, "Sb 5p": {"electrons_per_atom": 3.3, "centre_eV": -2.77, "lower_mark_eV": null, "upper_mark_eV": -0.9}, "Te 5s": {"electrons_per_atom": 1.6, "centre_eV": -10.94, "lower_mark_eV": -11.5, "upper_mark_eV": -10.0}, "Te 5p": {"electrons_per_atom": 4.3, "centre_eV": -2.61, "lower_mark_eV": -4.2, "upper_mark_eV": -1.1}}, "states_at_the_fermi_level_per_eV_per_atom": 0.15, "mean_states_per_eV_per_atom_in_ranges_from_the_fermi_level": {"−1.5 to 0 eV": 1.3, "−0.3 to 0 eV": 0.51, "0 to 0.3 eV": 0.12, "0 to 1.5 eV": 0.63}, "shares_at_the_fermi_level_percent": {"Np 5f": 36, "Sb 5p": 26, "Te 5p": 24, "Np 6d": 8, "Sb 5s": 3, "the rest": 2}, "states_at_the_fermi_level_per_eV_per_atom_of_its_element": {"Np 6d": 0.035, "Np 5f": 0.16, "Sb 5s": 0.013, "Sb 5p": 0.12, "Te 5s": 0.002, "Te 5p": 0.11}}, "structure": {"origin_choice": 2, "cell": {"a": 4.325, "c": 9.305}, "sites": [["Np", "2c", 0.25, 0.25, 0.2749], ["Sb", "2a", 0.75, 0.25, 0], ["Te", "2c", 0.25, 0.25, 0.6283]], "relaxed_in": "r²SCAN+rVV10", "starting_structure": "a calculated one from the Materials Project"}, "ground_state": {"method": "r²SCAN+rVV10", "program": "our DFT code", "energy_above_hull_meV_per_atom": 0, "magnetic_order": "antiferromagnetic"}, "notes_on_the_results": {"notes": ["Part of Np 6d lies far down, among the s bands, which pull its lower mark down to −10.2 eV, and can pull its centre too, which comes out at −3.30 eV, so neither is given as a value.", "Part of Sb 5p lies far down, among the s bands, which pull its lower mark down to −6.7 eV, so that isn't given as a value.", "Within 1.5 eV of the Fermi level the density of states, per eV and atom and averaged over about 0.1 eV, is highest (3.68) at −0.65 eV. It stays above half of that from −0.78 to −0.48 eV. Within 1.5 eV of the Fermi level it is lowest (0.082) at +0.05 eV.", "The remaining notes are on the crystal's structure and ground state.", "In its magnetic order, a distortion strains the crystal by up to 0.7% and shifts atoms by up to 0.04 Å, which is averaged out in the structure that is given.", "The ground state's bands, in r²SCAN+rVV10, touch or overlap only slightly, and that functional can close a real gap.", "Spin–orbit coupling takes the ground state's density of states at the Fermi level from 0.15 to 0.19 per eV per atom."]}, "run_times": {"this_property": ["Our DFT code, r²SCAN+rVV10 single point with density of states (12 atoms, 128 k-points, 840-point k-mesh for the density of states, spin-polarised): 2.0 min on 16 vCPUs (AMD EPYC)."]}}